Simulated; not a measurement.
{"material": "amorphous SiO₂/largely crystalline HfO₂ with an oxide layer of Be, at 3.6×10¹⁴ cations/cm²", "family": "thinner and thicker dipole layers between amorphous silica and largely crystalline hafnia", "design": {"dopant": "Be", "codopant": null, "share": 50, "cations": 4}, "added_cations_1e14_per_cm2": {"Be": 3.63}, "method": "Learned potentials made this structure. NEP89 quenched the two films, and PET-MAD relaxed them, and then, with every mass set to 25 u, melted the middle of the stack at 5000 K, held it at 3200 K for 4.5 ps, cooled it to 1400 K in 9 ps and then to 100 K, and relaxed it. r²SCAN at 500 eV (PAW, Γ point, dipole correction) then relaxed it for up to 12 steps, towards 0.12 eV/Å. Atoms tagged 0 stayed where the potentials put them, and those tagged 2 moved as one body. The undoped stacks' and crystalline oxides' values were calculated beforehand in the DFT code, with the same PAW files. A threshold shift is the vacuum step of a blank, which is the same stack with a layer of HfO₂, less this stack's. The blank's layer has as many cations as this one. What HSE06 adds to the blank is taken from a blank with eight. No cell was tested for whether bonds still join the silica to the hafnia.", "check_against_measurements": "At this dose the method failed its check. With La, Al and Y, mean shifts from the blank were 0.165 V off, where predicting no shift gives 0.166, though the three came out in the measured order. From the stack with no layer, which wasn't the check's zero, they were 0.05 V off. The measured values were interpolated or scaled from other doses, and the other elements and quantities are unchecked at this one. No measured shift was compared for Be.", "limits": "There is no silicon channel, gate metal or fixed charge, and the layer was put at the interface by hand. The potentials have no explicit long-range electrostatics. PET-MAD's energies favour large dipoles more than r²SCAN's do, so it probably exaggerates differences between layers. The slab's free faces can set its gap. The melt's height is fixed by an assumed volume for each oxide, which the added thickness mostly repeats.", "note": "This is one small glass. Its step scatters from glass to glass by 0.6 to 1.2 V, depending on the layer, so only the mean of many is a prediction. A state's shares are as the DFT code divides it among the atoms, and another division would give other shares.", "zero_of_the_shifts": "The blank only adds HfO₂ to HfO₂, which should shift nothing, yet its vacuum step lies 0.21 ± 0.05 V from that of the stack with no layer, for an unknown cause. So the zero of these shifts is unsure by about that much, and those from the blank were mostly more negative than the measured ones.", "threshold_shift_of_all_cells_V": {"mean": 0.007, "standard_error": 0.064, "cells": 128, "mean_from_the_stack_with_no_layer": 0.22}, "r2SCAN": {"vacuum_step_hafnia_less_silica_eV": -1.212, "slab_gap_eV": 3.717, "highest_filled_state_shares": {"Si": 0.02, "O": 0.95, "Hf": 0.01, "Be": 0.02}, "lowest_empty_state_shares": {"Si": 0.0, "O": 0.47, "Hf": 0.53, "Be": 0.0}, "threshold_shift_V": 0.05, "largest_force_left_eV_per_angstrom": 0.117, "dopants": {"Be": {"effective_coordination_number": 3.13, "oxygen_bond_angstrom": 1.572, "share_of_its_oxygens_on_Si": 0.77, "share_of_its_oxygens_on_Hf": 0.54}}, "Si_O_Si_bridges": 40, "oxygens_on_one_Si": 15, "O_O_bonds": 0}, "structure_from_the_learned_potentials": {"cell_angstrom": [10.5, 10.5, 27.0], "elements": "Si Si O O Si O O Si O Si Si Si O O O O Si Si O O O O Si O O O O O Si O Si O O O O O Si O Si O Si O O O O O O O O O Si O Si Si Si Si O Si O O O O O Si Si O O O O O O Si O Hf O Hf O O O O O O O O O Hf O Hf Hf O O O O O O Hf Hf O Hf Hf O O O O O O Hf Hf O Hf Hf Hf O O Hf O Hf O O Hf O Hf O O Hf Hf O Hf O O O O O O Hf O O O O Hf O Hf O O Be O Be O Be Be O O", "tags": "01100001000110100010110101011010010101101011100000010111000111101101010122212111112121121221121211112112222111212221222222221211222111221122111111111111", "positions_angstrom": [[4.136, 7.156, 6.235], [7.565, 9.348, 12.287], [7.869, 2.663, 11.156], [8.192, 3.64, 8.553], [0.783, 10.255, 5.887], [3.46, 0.611, 8.919], [5.888, 6.121, 8.454], [5.396, 5.865, 14.366], [10.328, 5.417, 7.832], [1.398, 2.364, 6.381], [1.23, 7.497, 5.806], [4.847, 7.617, 11.97], [7.658, 2.638, 13.676], [1.045, 3.868, 5.957], [2.742, 2.708, 10.348], [9.166, 0.664, 8.752], [3.33, 0.616, 7.312], [4.938, 7.411, 8.85], [6.084, 4.381, 14.413], [4.761, 0.127, 6.772], [0.01, 4.176, 12.78], [9.932, 6.804, 12.294], [5.347, 4.935, 7.432], [2.891, 0.211, 11.54], [4.253, 4.158, 8.341], [6.218, 8.471, 12.155], [7.31, 9.97, 6.988], [1.854, 5.604, 9.157], [10.039, 8.057, 11.296], [4.71, 5.647, 6.116], [8.751, 3.543, 10.084], [0.608, 2.029, 7.762], [0.932, 1.259, 5.252], [1.055, 0.604, 9.888], [3.703, 7.352, 7.794], [3.735, 4.823, 10.904], [5.804, 9.42, 7.056], [2.449, 5.29, 17.176], [9.444, 5.23, 12.302], [8.168, 1.87, 6.607], [10.48, 1.506, 9.14], [9.794, 10.191, 6.483], [7.136, 0.4, 12.234], [3.521, 8.377, 12.504], [0.912, 8.853, 11.644], [0.265, 6.257, 5.363], [1.03, 7.616, 7.436], [5.348, 8.243, 5.988], [2.071, 10.156, 6.905], [5.714, 8.797, 8.56], [7.937, 3.423, 6.98], [10.172, 2.792, 10.026], [8.584, 0.428, 7.23], [2.574, 1.08, 10.201], [3.086, 4.621, 9.477], [2.299, 9.417, 12.342], [6.418, 3.913, 6.803], [10.377, 4.962, 6.27], [2.784, 7.264, 5.378], [4.571, 7.373, 10.399], [3.709, 3.116, 13.001], [8.964, 5.006, 10.727], [1.773, 9.684, 13.862], [0.256, 6.779, 8.601], [3.083, 2.356, 14.248], [1.489, 4.828, 14.902], [2.973, 2.084, 6.682], [10.096, 7.554, 9.744], [0.846, 8.879, 5.036], [5.012, 6.268, 12.846], [8.918, 4.305, 6.025], [8.17, 1.656, 12.458], [3.388, 0.449, 21.9], [10.007, 7.447, 20.436], [5.874, 2.198, 20.136], [3.506, 7.034, 17.039], [5.871, 5.696, 20.144], [7.432, 7.699, 17.492], [9.611, 0.941, 12.635], [9.052, 5.767, 16.043], [6.459, 6.895, 14.946], [4.389, 8.808, 16.221], [0.622, 9.195, 20.144], [8.696, 8.951, 11.183], [0.62, 5.698, 20.15], [8.314, 5.937, 17.956], [9.952, 3.441, 15.446], [2.094, 2.198, 21.528], [2.906, 10.125, 15.728], [8.636, 3.946, 21.905], [8.597, 2.202, 19.941], [2.008, 8.337, 17.012], [9.16, 0.813, 15.234], [3.35, 2.204, 19.944], [10.023, 7.294, 18.276], [10.007, 3.947, 20.433], [3.147, 2.662, 17.621], [4.061, 5.93, 15.334], [10.102, 1.668, 16.694], [6.708, 2.46, 18.198], [5.872, 9.196, 20.141], [4.888, 7.468, 18.327], [6.945, 9.639, 15.955], [3.348, 9.195, 19.948], [3.385, 3.947, 21.903], [8.594, 5.696, 19.948], [2.093, 5.696, 21.533], [0.193, 9.022, 17.484], [1.469, 2.258, 14.169], [5.948, 9.176, 17.548], [2.093, 9.196, 21.532], [10.212, 10.22, 14.156], [8.636, 0.45, 21.895], [8.634, 7.447, 21.906], [7.342, 9.195, 21.529], [0.922, 0.12, 16.086], [10.01, 0.447, 20.428], [6.195, 3.946, 21.954], [3.345, 5.696, 19.946], [7.344, 2.198, 21.525], [3.385, 7.446, 21.901], [4.76, 0.448, 20.43], [6.197, 0.449, 21.954], [0.945, 3.945, 21.96], [0.492, 4.8, 16.679], [7.342, 5.696, 21.531], [7.079, 4.484, 17.285], [8.0, 3.962, 15.497], [0.947, 0.448, 21.954], [0.944, 7.449, 21.964], [6.194, 7.448, 21.957], [10.002, 0.322, 18.248], [5.926, 0.605, 18.231], [3.281, 0.789, 17.313], [4.756, 3.947, 20.429], [8.596, 9.193, 19.946], [4.924, 3.459, 18.256], [9.886, 8.61, 15.725], [0.622, 2.199, 20.141], [4.757, 7.445, 20.43], [8.054, 2.286, 16.786], [7.933, 8.074, 15.448], [8.095, 5.111, 13.219], [9.746, 4.34, 18.25], [7.035, 3.998, 13.202], [3.473, 3.245, 15.658], [3.396, 3.53, 11.618], [8.448, 9.019, 13.645], [0.701, 3.659, 14.066], [2.913, 4.769, 15.531], [3.757, 0.909, 14.54], [1.191, 2.913, 17.29]]}, "structure_after_r2SCAN": {"cell_angstrom": [10.5, 10.5, 27.0], "elements": "Si Si O O Si O O Si O Si Si Si O O O O Si Si O O O O Si O O O O O Si O Si O O O O O Si O Si O Si O O O O O O O O O Si O Si Si Si Si O Si O O O O O Si Si O O O O O O Si O Hf O Hf O O O O O O O O O Hf O Hf Hf O O O O O O Hf Hf O Hf Hf O O O O O O Hf Hf O Hf Hf Hf O O Hf O Hf O O Hf O Hf O O Hf Hf O Hf O O O O O O Hf O O O O Hf O Hf O O Be O Be O Be Be O O", "tags": "01100001000110100010110101011010010101101011100000010111000111101101010122212111112121121221121211112112222111212221222222221211222111221122111111111111", "positions_angstrom": [[4.136, 7.156, 6.235], [7.449, 9.554, 12.209], [7.786, 2.813, 11.086], [8.192, 3.64, 8.553], [0.783, 10.255, 5.887], [3.46, 0.611, 8.919], [5.888, 6.121, 8.454], [5.197, 6.194, 14.38], [10.328, 5.417, 7.832], [1.398, 2.364, 6.381], [1.23, 7.497, 5.806], [4.714, 7.834, 11.932], [7.394, 2.884, 13.6], [1.045, 3.868, 5.957], [2.727, 2.848, 10.241], [9.166, 0.664, 8.752], [3.33, 0.616, 7.312], [4.938, 7.411, 8.85], [5.895, 4.705, 14.431], [4.761, 0.127, 6.772], [-0.149, 4.415, 12.77], [9.774, 7.004, 12.251], [5.347, 4.935, 7.432], [2.816, 0.441, 11.574], [4.253, 4.158, 8.341], [6.1, 8.671, 12.104], [7.31, 9.97, 6.988], [1.828, 5.609, 9.153], [9.951, 8.239, 11.246], [4.71, 5.647, 6.116], [8.737, 3.644, 10.073], [0.608, 2.029, 7.762], [0.932, 1.259, 5.252], [1.047, 0.694, 9.88], [3.703, 7.352, 7.794], [3.765, 4.932, 10.838], [5.804, 9.42, 7.056], [2.201, 5.714, 17.158], [9.279, 5.439, 12.254], [8.168, 1.87, 6.607], [10.441, 1.563, 9.142], [9.794, 10.191, 6.483], [6.992, 0.597, 12.151], [3.379, 8.602, 12.45], [0.779, 9.075, 11.679], [0.265, 6.257, 5.363], [1.03, 7.616, 7.436], [5.348, 8.243, 5.988], [2.071, 10.156, 6.905], [5.714, 8.797, 8.56], [7.937, 3.423, 6.98], [10.145, 2.86, 10.024], [8.584, 0.428, 7.23], [2.561, 1.194, 10.155], [3.058, 4.598, 9.457], [2.166, 9.659, 12.363], [6.418, 3.913, 6.803], [10.377, 4.962, 6.27], [2.784, 7.264, 5.378], [4.498, 7.482, 10.379], [3.539, 3.403, 13.012], [8.918, 5.137, 10.66], [1.629, 9.994, 13.874], [0.256, 6.779, 8.601], [2.895, 2.733, 14.294], [1.265, 5.217, 14.897], [2.973, 2.084, 6.682], [10.152, 7.658, 9.723], [0.846, 8.879, 5.036], [4.834, 6.511, 12.845], [8.918, 4.305, 6.025], [7.976, 1.884, 12.437], [2.99, 1.004, 21.902], [9.61, 8.002, 20.439], [5.476, 2.753, 20.139], [3.259, 7.479, 17.016], [5.474, 6.252, 20.146], [7.094, 8.151, 17.483], [9.435, 1.196, 12.632], [8.803, 6.214, 16.04], [6.284, 7.229, 14.916], [4.135, 9.218, 16.178], [0.224, 9.751, 20.146], [8.588, 9.11, 11.117], [0.222, 6.253, 20.152], [8.034, 6.417, 17.939], [9.696, 3.867, 15.438], [1.697, 2.753, 21.531], [2.664, 10.554, 15.772], [8.238, 4.501, 21.907], [8.199, 2.758, 19.943], [1.746, 8.755, 17.058], [8.934, 1.189, 15.188], [2.952, 2.76, 19.947], [9.663, 7.84, 18.303], [9.609, 4.502, 20.436], [2.868, 3.124, 17.634], [3.862, 6.312, 15.336], [9.824, 2.091, 16.648], [6.437, 2.962, 18.223], [5.474, 9.752, 20.143], [4.551, 8.009, 18.344], [6.663, 10.069, 15.904], [2.95, 9.75, 19.95], [2.988, 4.502, 21.905], [8.196, 6.251, 19.95], [1.696, 6.251, 21.535], [-0.05, 9.512, 17.54], [1.282, 2.618, 14.243], [5.677, 9.668, 17.52], [1.696, 9.751, 21.534], [10.022, 10.547, 14.181], [8.238, 1.005, 21.897], [8.237, 8.002, 21.909], [6.945, 9.751, 21.531], [0.678, 0.528, 16.106], [9.613, 1.003, 20.43], [5.797, 4.501, 21.956], [2.947, 6.251, 19.949], [6.947, 2.753, 21.527], [2.987, 8.001, 21.904], [4.362, 1.003, 20.432], [5.799, 1.004, 21.957], [0.547, 4.501, 21.963], [0.243, 5.218, 16.668], [6.945, 6.251, 21.534], [6.811, 4.952, 17.276], [7.751, 4.404, 15.506], [0.55, 1.003, 21.957], [0.547, 8.004, 21.966], [5.797, 8.003, 21.959], [9.695, 0.821, 18.246], [5.704, 1.112, 18.202], [3.03, 1.239, 17.361], [4.359, 4.502, 20.431], [8.199, 9.748, 19.948], [4.617, 3.967, 18.256], [9.613, 9.047, 15.797], [0.225, 2.754, 20.143], [4.36, 8.0, 20.433], [7.801, 2.749, 16.8], [7.678, 8.504, 15.447], [7.905, 5.344, 13.137], [9.467, 4.864, 18.267], [6.82, 4.258, 13.198], [3.253, 3.668, 15.672], [3.367, 3.702, 11.589], [8.292, 9.299, 13.611], [0.519, 4.013, 14.086], [2.68, 5.188, 15.553], [3.581, 1.303, 14.624], [0.908, 3.349, 17.299]]}, "run_times": ["melt and quench of 2 cells with the learned potential PET-MAD, 64 runs (152 atoms): 2,042 to 4,110 s each on 4 vCPUs (AMD EPYC, Intel Xeon).", "r²SCAN relaxation, 128 runs (152 atoms): 95 to 919 s each on 16 vCPUs (AMD EPYC, Intel Xeon).", "HSE06 single point, 4 runs (152 atoms): 384 to 696 s each on 16 vCPUs (AMD EPYC, Intel Xeon)."]}